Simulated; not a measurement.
{"material": "amorphous Sc₀.₉Ti₀.₁O₁.₅₅ on GaN", "family": "amorphous insulators on GaN and silicon carbide", "design": {"channel": "GaN", "host": "Sc", "guest": "Ti", "share": 0.1, "nitrogen": 0}, "what": "one cell of amorphous Sc₀.₉Ti₀.₁O₁.₅₅", "formula": "Sc38Ti4O65", "method": "Quenched from the melt with the learned potential PET-MAD, which also gave the vibrations, and relaxed with its cell in r²SCAN (our DFT code). The gap with vibrations is from one snapshot, so its difference from the gap at rest is noisy. A gap is at Γ. It passes over one filled level for every 20 anions, and up to as many empty ones that are spread over fewer than ten atoms. The number of empty levels that are passed over is 3 in r²SCAN, 3 in HSE06, and in dielectric-dependent PBE0 3 at rest and 1 in the snapshot. So those four gaps may not all end on the same level. With 1 empty level passed over in each, and the same filled ones, the gaps would be 3.90, 5.17, 5.84 and 5.80 eV. Our DFT code is version 0.2.0, and VASP is version 6.6.1, in our patched build r10. PET-MAD gives forces in two ways, as the gradient of its energy and by a quicker direct prediction, which needn't agree with it. This cell was quenched with the gradient, and the glasses in the method's own check against measurements with the direct forces. The optical permittivity is from r²SCAN in VASP.", "check_against_measurements": {"summary": "Barriers for holes were compared with 18 photoemission values from three groups, mostly of simple oxides on GaN. A change of insulator within one group's values was 0.63 eV off, against 1.03 eV for predicting no change, but among the metal oxides alone it was hardly better than predicting no change. Barriers for electrons failed the same check (1.6 eV off, no better than no change), and oxynitrides, the interface's own dipole and the other properties are unchecked.", "properties": {"barrier for holes": {"bar": "missed, with an error in a change of 0.63 eV, where 0.5 was allowed and predicting no change gives 1.03", "least_change_taken_as_resolved": "0.65 eV"}}, "failed": {"barrier for electrons": "an error in a change of 1.63 eV, against a bar of 0.50 and 1.60 for predicting no change"}}, "known_limit": "Against 12 measured cases on GaN and SiC, ten of this method's conduction edges were within about 0.8 eV, as often high as low. MgO's was about 3 eV too low, and that of an oxide of Al and Ti 1.5 eV too high. So a change in the barrier for electrons between insulators was no better than predicting none.", "caveats": ["By our own rule, a cell is partly crystallised if its cations' strongest Bragg peak is over half a perfect crystal's. Glassy ones have 0.15 to 0.4 of it, and some lie between.", "The hybrid's gaps of these glasses can miss those of real films by about 2 eV either way. Silica's is 9.9 eV against a measured 8.9 (Afanas'ev and Stesmans, 2000), and MgO's barriers on GaN are 2.3 eV for holes and 0.1 for electrons, against a measured 1.2 and 2.8 (Supardan and colleagues, 2019)."], "quench_ps": 13.8, "partly_crystallised": false, "density_g_cm3": 3.668, "optical_permittivity_zz": 4.162, "gap_ev": {"r2scan": 4.084, "hse06": 5.354, "dielectric_dependent_pbe0": 6.029, "dielectric_dependent_pbe0_with_vibrations": 5.796}, "cations": {"Sc": {"anions_around": 5.974, "median_bond_angstrom": 2.113}, "Ti": {"anions_around": 4.75, "median_bond_angstrom": 1.888}}, "largest_force_left_ev_angstrom": 0.034, "structure_from_learned_potential": {"lattice_angstrom": [[11.0, 0.0, 0.0], [0.0, 11.0, 0.0], [0.0, 0.0, 11.0]], "sites_fractional": [["O", 0.618, 0.9817, 0.8039], ["Sc", 0.2211, 0.3145, 0.1948], ["O", 0.153, 0.688, 0.7242], ["O", 0.9856, 0.1168, 0.5548], ["Sc", 0.669, 0.5834, 0.0711], ["Sc", 0.4714, 0.2692, 0.4127], ["Sc", 0.9362, 0.5304, 0.0109], ["Sc", 0.9279, 0.9504, 0.4535], ["Sc", 0.3974, 0.5013, 0.8771], ["Sc", 0.363, 0.0198, 0.4977], ["O", 0.6719, 0.5362, 0.4996], ["O", 0.2815, 0.8506, 0.5519], ["O", 0.0979, 0.3442, 0.3363], ["O", 0.7464, 0.0333, 0.486], ["O", 0.2982, 0.4382, 0.0799], ["O", 0.9576, 0.1446, 0.8957], ["O", 0.981, 0.0894, 0.2967], ["Sc", 0.8458, 0.791, 0.9467], ["O", 0.3542, 0.3905, 0.3137], ["O", 0.6301, 0.7375, 0.6167], ["O", 0.7754, 0.4488, 0.0038], ["O", 0.8311, 0.6756, 0.0986], ["O", 0.779, 0.9584, 0.0024], ["Sc", 0.7668, 0.0952, 0.8683], ["O", 0.6298, 0.2887, 0.52], ["O", 0.9432, 0.6416, 0.8739], ["O", 0.3853, 0.8307, 0.755], ["O", 0.6435, 0.0228, 0.1915], ["O", 0.4024, 0.388, 0.5506], ["O", 0.9539, 0.5675, 0.6231], ["O", 0.2884, 0.9394, 0.3339], ["O", 0.2475, 0.423, 0.8099], ["Sc", 0.2211, 0.7653, 0.3915], ["Sc", 0.1156, 0.509, 0.7228], ["Sc", 0.7012, 0.9136, 0.6494], ["Ti", 0.7369, 0.692, 0.4705], ["O", 0.8715, 0.4052, 0.2943], ["O", 0.7822, 0.7848, 0.7747], ["O", 0.4707, 0.595, 0.7224], ["Sc", 0.3807, 0.0576, 0.1896], ["O", 0.1696, 0.7535, 0.9843], ["Sc", 0.9526, 0.7453, 0.7033], ["Ti", 0.108, 0.8978, 0.9754], ["O", 0.2251, 0.1439, 0.2281], ["O", 0.06, 0.8912, 0.6315], ["O", 0.1459, 0.2024, 0.7636], ["O", 0.4782, 0.0917, 0.3633], ["Sc", 0.4747, 0.6975, 0.2869], ["Sc", 0.1281, 0.9853, 0.2432], ["O", 0.8168, 0.1877, 0.1463], ["Sc", 0.6499, 0.3543, 0.884], ["Sc", 0.3513, 0.8146, 0.05], ["Sc", 0.3178, 0.2757, 0.6858], ["O", 0.4426, 0.9743, 0.9927], ["O", 0.8425, 0.8086, 0.5485], ["Sc", 0.4485, 0.7535, 0.5941], ["Sc", 0.9423, 0.7345, 0.2386], ["O", 0.493, 0.8369, 0.1715], ["Sc", 0.6257, 0.9581, 0.3711], ["O", 0.5609, 0.5626, 0.2145], ["O", 0.3892, 0.1087, 0.68], ["Sc", 0.6346, 0.1973, 0.143], ["Sc", 0.2187, 0.6017, 0.0924], ["O", 0.1494, 0.4041, 0.5724], ["O", 0.0578, 0.8449, 0.3533], ["O", 0.6957, 0.5028, 0.7583], ["Sc", 0.0248, 0.042, 0.7365], ["Sc", 0.438, 0.9973, 0.8088], ["O", 0.195, 0.9619, 0.8276], ["O", 0.2734, 0.1876, 0.4984], ["Sc", 0.8471, 0.0086, 0.1728], ["O", 0.7689, 0.2671, 0.754], ["O", 0.3809, 0.6512, 0.4479], ["O", 0.8332, 0.0364, 0.7076], ["Sc", 0.2778, 0.4866, 0.4497], ["Sc", 0.6338, 0.6722, 0.7875], ["Sc", 0.6046, 0.9098, 0.0398], ["Sc", 0.8521, 0.4324, 0.6994], ["Sc", 0.7254, 0.3957, 0.3972], ["Sc", 0.1049, 0.2395, 0.4896], ["O", 0.9895, 0.4048, 0.8289], ["O", 0.8672, 0.6325, 0.3766], ["O", 0.3707, 0.6499, 0.98], ["Ti", 0.2132, 0.8391, 0.7085], ["Sc", 0.4651, 0.41, 0.1592], ["O", 0.4422, 0.2219, 0.1359], ["O", 0.9814, 0.8863, 0.8593], ["Sc", 0.9556, 0.269, 0.2184], ["O", 0.9954, 0.8962, 0.1136], ["O", 0.8752, 0.3501, 0.5311], ["O", 0.047, 0.5923, 0.1482], ["O", 0.0705, 0.3084, 0.0663], ["Sc", 0.7981, 0.1829, 0.5872], ["O", 0.5409, 0.4591, 0.9942], ["O", 0.6006, 0.3252, 0.2796], ["O", 0.6433, 0.1934, 0.9624], ["O", 0.6238, 0.7657, 0.3765], ["Sc", 0.5543, 0.4437, 0.6337], ["O", 0.4875, 0.3501, 0.7783], ["O", 0.6404, 0.7351, 0.9646], ["Sc", 0.9872, 0.4951, 0.4312], ["Ti", 0.0625, 0.2674, 0.8938], ["O", 0.8235, 0.8858, 0.3039], ["O", 0.2936, 0.7084, 0.2178], ["O", 0.2296, 0.9596, 0.0868], ["O", 0.522, 0.9243, 0.5353], ["O", 0.1372, 0.5995, 0.4136]]}, "structure_after_r2scan": {"lattice_angstrom": [[11.214, -0.024, 0.026], [-0.024, 10.987, -0.202], [0.026, -0.202, 10.807]], "sites_fractional": [["O", 0.6191, 0.9758, 0.8112], ["Sc", 0.2237, 0.3143, 0.1948], ["O", 0.1535, 0.688, 0.7162], ["O", 0.9804, 0.1142, 0.5587], ["Sc", 0.6693, 0.584, 0.0727], ["Sc", 0.4786, 0.274, 0.3997], ["Sc", 0.9329, 0.5303, 0.0083], ["Sc", 0.9294, 0.9444, 0.4583], ["Sc", 0.3998, 0.5014, 0.872], ["Sc", 0.3597, 0.0228, 0.5021], ["O", 0.6715, 0.5369, 0.4951], ["O", 0.2824, 0.8535, 0.5542], ["O", 0.0996, 0.3439, 0.3354], ["O", 0.7423, 0.0291, 0.4907], ["O", 0.3009, 0.4366, 0.0769], ["O", 0.9576, 0.1432, 0.8978], ["O", 0.984, 0.0942, 0.2988], ["Sc", 0.8463, 0.7893, 0.9469], ["O", 0.3549, 0.3944, 0.3118], ["O", 0.6274, 0.7408, 0.6146], ["O", 0.773, 0.4487, 0.9995], ["O", 0.8317, 0.6746, 0.0973], ["O", 0.7791, 0.9569, 0.0038], ["Sc", 0.7719, 0.0966, 0.877], ["O", 0.6312, 0.2905, 0.516], ["O", 0.9431, 0.6373, 0.8683], ["O", 0.3789, 0.8348, 0.7624], ["O", 0.6499, 0.0237, 0.1971], ["O", 0.4015, 0.3821, 0.5457], ["O", 0.9551, 0.564, 0.6213], ["O", 0.2853, 0.942, 0.336], ["O", 0.2491, 0.4282, 0.8047], ["Sc", 0.2194, 0.7667, 0.3911], ["Sc", 0.1131, 0.5112, 0.7274], ["Sc", 0.7027, 0.9123, 0.652], ["Ti", 0.7346, 0.6916, 0.4656], ["O", 0.8783, 0.4046, 0.2943], ["O", 0.7831, 0.7788, 0.774], ["O", 0.4739, 0.5967, 0.7192], ["Sc", 0.3802, 0.0554, 0.191], ["O", 0.1708, 0.7496, 0.9787], ["Sc", 0.9519, 0.7443, 0.6994], ["Ti", 0.1066, 0.893, 0.9745], ["O", 0.2278, 0.1446, 0.2285], ["O", 0.0573, 0.8882, 0.6264], ["O", 0.1433, 0.2026, 0.7635], ["O", 0.4755, 0.0925, 0.3679], ["Sc", 0.4709, 0.7037, 0.2868], ["Sc", 0.1296, 0.9878, 0.2454], ["O", 0.8194, 0.1861, 0.1436], ["Sc", 0.6474, 0.3534, 0.88], ["Sc", 0.3495, 0.8152, 0.0468], ["Sc", 0.3118, 0.2747, 0.6814], ["O", 0.4429, 0.9774, 0.9964], ["O", 0.8405, 0.8072, 0.5492], ["Sc", 0.4467, 0.7558, 0.599], ["Sc", 0.9432, 0.7335, 0.2391], ["O", 0.4874, 0.8471, 0.1756], ["Sc", 0.6184, 0.9596, 0.3748], ["O", 0.5546, 0.5676, 0.2126], ["O", 0.3889, 0.1109, 0.6848], ["Sc", 0.6402, 0.1972, 0.1453], ["Sc", 0.2185, 0.6004, 0.0883], ["O", 0.1477, 0.4065, 0.5715], ["O", 0.0602, 0.8455, 0.3528], ["O", 0.6941, 0.5001, 0.7543], ["Sc", 0.0232, 0.04, 0.7367], ["Sc", 0.4442, 0.0011, 0.8108], ["O", 0.1849, 0.9659, 0.8286], ["O", 0.2558, 0.1795, 0.5096], ["Sc", 0.8487, 0.0078, 0.1772], ["O", 0.7729, 0.2668, 0.7579], ["O", 0.3797, 0.6537, 0.4483], ["O", 0.8335, 0.0324, 0.7128], ["Sc", 0.2792, 0.4886, 0.4529], ["Sc", 0.6358, 0.6709, 0.7849], ["Sc", 0.604, 0.9109, 0.0391], ["Sc", 0.8538, 0.4344, 0.7052], ["Sc", 0.7335, 0.394, 0.3988], ["Sc", 0.0958, 0.239, 0.4894], ["O", 0.9908, 0.4054, 0.8346], ["O", 0.8681, 0.6316, 0.3758], ["O", 0.3696, 0.6491, 0.9789], ["Ti", 0.2106, 0.8405, 0.7089], ["Sc", 0.4646, 0.4119, 0.1541], ["O", 0.4474, 0.2204, 0.1478], ["O", 0.9808, 0.8795, 0.8573], ["Sc", 0.9607, 0.2672, 0.216], ["O", 0.9957, 0.8973, 0.1122], ["O", 0.8772, 0.3455, 0.5332], ["O", 0.0478, 0.5935, 0.1429], ["O", 0.0761, 0.3059, 0.0675], ["Sc", 0.801, 0.1803, 0.5899], ["O", 0.5416, 0.463, 0.9909], ["O", 0.6071, 0.3351, 0.2752], ["O", 0.6405, 0.1942, 0.9623], ["O", 0.627, 0.7679, 0.3709], ["Sc", 0.5535, 0.4404, 0.6281], ["O", 0.4884, 0.3509, 0.774], ["O", 0.6413, 0.7345, 0.9675], ["Sc", 0.9918, 0.4968, 0.4315], ["Ti", 0.0606, 0.2667, 0.8952], ["O", 0.8314, 0.8824, 0.3044], ["O", 0.2933, 0.7106, 0.2158], ["O", 0.2283, 0.9557, 0.0863], ["O", 0.516, 0.9238, 0.5369], ["O", 0.14, 0.5991, 0.4112]]}, "run_times": ["r²SCAN and HSE06 on the channel's crystal in our DFT code (4 atoms): 11 s on 16 vCPUs (Intel Xeon).", "melt and quench of the insulator on the channel with PET-MAD, 10 runs (289 atoms): 601 to 1,512 s each on 16 vCPUs (AMD EPYC, Intel Xeon).", "r²SCAN relaxation of the stack in our DFT code, 10 runs (379 atoms): 376 to 1,057 s each on 16 vCPUs (AMD EPYC, Intel Xeon).", "melt, quench and vibrations of the glass with PET-MAD, on its energy's gradient, 6 runs (107 atoms): 2,995 to 6,033 s each on 4 vCPUs (AMD EPYC).", "r²SCAN relaxation of the glass in our DFT code, 6 runs (107 atoms): 121 to 262 s each on 16 vCPUs (AMD EPYC, Intel Xeon).", "levels of the glass in our DFT code, once with HSE06 and twice with dielectric-dependent PBE0, 6 runs (107 atoms): 258 to 455 s each on 16 vCPUs (AMD EPYC, Intel Xeon)."]}